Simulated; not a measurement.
{"formula": "HfTiO4", "space_group": "P2/c", "property": "elastic stiffness", "method": {"name": "r²SCAN, from the stresses under strains of about 1% with the atoms relaxed, at 0 K", "program": "dft", "known_error": "In our tests of r²SCAN on semiconductors and insulators without moments, the bulk modulus was typically 6% from the measured one (167 crystals), and the shear modulus 4%, mostly too high (57)."}, "notes": ["The constants are the independent ones, in Voigt's notation, with x along a and y in the plane of a and b.", "The first three moduli are a polycrystal's, as Hill's means of Reuss's and Voigt's bounds, and they give the sound speeds and the Debye temperature. The hydrostatic bulk modulus is a single crystal's, in the limit of zero pressure. The minimum conductivity is Cahill's estimate of what vibrations alone would carry in the same solid fully disordered, at high temperature, and isn't the crystal's.", "An elastically stable crystal can still have unstable vibrations.", "The values leave out spin–orbit coupling.", "The remaining notes are on the crystal's structure and ground state.", "In a wide-gap oxide of Ti, V, Nb, Ta, Mo or W, the gap in r²SCAN is typically 0 to 15% below the measured edge of absorption, by our tests."], "values": {"bulk_modulus_GPa": 199, "shear_modulus_GPa": 85.6, "young_modulus_GPa": 225, "poisson_ratio": 0.31, "elastically_stable": true, "elastic_constants_GPa": {"C11": 467, "C12": 129, "C13": 157, "C22": 202, "C23": 150, "C33": 458, "C44": 71.0, "C55": 83.7, "C66": 84.1, "C15": 16.8, "C25": -36.5, "C35": 0.6, "C46": -3.6}, "density_g_per_cm3": 7.67, "hydrostatic_bulk_modulus_GPa": 177, "bulk_modulus_bounds_GPa": [177, 222], "shear_modulus_bounds_GPa": [77.4, 93.8], "universal_anisotropy_index": 1.3, "bulk_over_shear_modulus": 2.33, "young_moduli_along_x_y_z_GPa": [357, 119, 331], "linear_compressibilities_along_x_y_z_per_TPa": [0.67, 4.49, 0.48], "longitudinal_sound_speed_km_per_s": 6.39, "transverse_sound_speed_km_per_s": 3.34, "mean_sound_speed_km_per_s": 3.74, "debye_temperature_K": 508, "minimum_lattice_thermal_conductivity_W_per_m_K": 1.5}, "measured": ["Measured on HfTiO4 (columbite-type (alpha-PbO2), disordered cations, Pbcn): bulk modulus 147 GPa (ceramic, 300 K, high-pressure x-ray diffraction).", "Measured on HfTiO4 (Pbcn): density 7.21 g/cm³."], "structure": {"cell": {"a": 4.884, "b": 5.163, "c": 5.021, "beta": 97}, "sites": [["Hf", "2e", 0, 0.2369, 0.25], ["Ti", "2f", 0.5, 0.6971, 0.25], ["O", "4g", 0.2377, 0.0764, 0.5902], ["O", "4g", 0.2544, 0.4355, 0.9944]], "relaxed_in": "r²SCAN", "starting_structure": "a calculated one from the Alexandria database"}, "ground_state": {"method": "r²SCAN", "program": "dft", "energy_above_hull_meV_per_atom": 17, "magnetic_order": "none"}, "run_times": {"this_property": ["r²SCAN relaxation in a fixed cell for the elastic constants, 9 runs (12 atoms, 144 k-points): from 11 s (4 steps) to 18 s (6 steps) on 16 vCPUs (AMD EPYC), summing to 2.0 min."]}}